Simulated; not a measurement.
{"material": "amorphous In₆₆Zn₃₄ oxide", "family": "amorphous oxide semiconductors", "design": {"base": "In", "second": "Zn", "second_percent": 34, "third": null, "third_percent": 0, "fourth": null, "fourth_percent": 0}, "nominal_atomic_percent": {"In": 28.33, "O": 57.08, "Zn": 14.59}, "method": "One cell of this glass, which learned potentials quenched from the melt and DFT then relaxed. One cell's values scatter about the glass's. Springs kept the hot anions from pairing. So fast a quench leaves more disorder than a real glass has, and the composition may really crystallise or unmix. VASP then calculated the cells in r²SCAN+rVV10 at one k-point, without spin. A cell counts as relaxed if no force is over 0.15 eV/Å. A learned potential proposes how the ions follow a strain or a field, and directions in which it slides are pinned. That can leave one cell's modulus a fifth too high. The moduli are Voigt's averages, an upper bound. Neighbours are counted within 1.32 times the cation's usual distance to its three nearest anions, and their means are over the cations. The mean bond length averages each kind of bond's median. The formation energy is from the elements' crystals and molecules, whose runs had their own cutoff and k-meshes, with no correction. The electrons' responses are plain r²SCAN's. ε∞ is from our DFT code, by perturbation theory on a 3×3×3 mesh, with the cells as VASP had relaxed them. The ions' part of κ is VASP's, with Born charges from a finite field at one k-point. The spectrum is VASP's, of independent electrons on a 3×3×3 mesh, with the empty bands raised by HSE06's shift. Tauc's line is fitted where α is 30,000 to 200,000 per cm, and no gap is given where it ends well below the cells' lowest transitions. The index is at 633 nm, from our DFT code's ε∞, with that spectrum's dispersion.", "check_against_measurements": {"summary": "Against measurements on dense films and bulk glasses of oxides and oxynitrides, this method's mean error, and its root-mean-square error in a change, were: density 1% low and 5% (45 cases); Young's modulus 18% low and 21% (29 cases); index 1% high and 3% (34 cases); dielectric constant κ 3% low and 37% (76 cases); Tauc gap 13% low and 23% (31 cases, and 1 with no value). Over amorphous materials of all sorts, they were 1% high and 2% for 50 bond lengths, and 1% high and 13% for 53 coordination numbers. No formation energy or thermal conductivity was compared. Those cases had ε∞ from VASP's finite field at one k-point, so the index and κ with our DFT code's ε∞ haven't been compared with measurements.", "properties": {"density": {"bar": "met", "least_change_taken_as_resolved": "12%"}, "Young's modulus": {"bar": "missed, with an error in a change of 21% (23% among films), against a bar of 11% and 64% for predicting no change", "least_change_taken_as_resolved": "26%"}, "refractive index": {"bar": "missed, with an error in a change of 4.1% among films, against a bar of 3.5% and 19% for predicting no change", "least_change_taken_as_resolved": "7%"}, "dielectric constant κ": {"bar": "missed, with an error in a change of 37% (45% among films), against a bar of 15% and 90% for predicting no change", "least_change_taken_as_resolved": "57%"}, "mean bond length": {"bar": "missed, with an error in a change of 2.7% among films, against a bar of 2% and 22% for predicting no change", "least_change_taken_as_resolved": "4%"}, "mean coordination number": {"bar": "missed, with an error in a change of 13% (15% among films), against a bar of 10% and 69% for predicting no change", "least_change_taken_as_resolved": "17%"}}}, "atoms_in_the_cell": {"In": 28, "O": 57, "Zn": 15}, "density_g_per_cm3": 6.416, "youngs_modulus_gpa": 97.259, "mean_coordination": 5.116, "mean_bond_length_angstrom": 2.111, "formation_energy_ev_per_atom": -1.697, "static_dielectric_constant": 14.908, "refractive_index": 2.21, "bulk_modulus_gpa": 97.509, "shear_modulus_gpa": 36.461, "electronic_dielectric_constant": 4.488, "hse06_gap_between_levels_at_gamma_ev": 1.945, "failures": [], "structure_from_the_learned_potential": {"cubic_cell_side_angstrom": 11.0, "positions_angstrom": {"In": [[0.377, 8.513, 7.256], [7.577, 3.589, 2.396], [5.179, 8.957, 7.033], [2.466, 0.929, 6.579], [6.845, 9.069, 2.665], [7.887, 8.248, 5.585], [0.639, 6.349, 9.547], [10.537, 5.498, 6.419], [9.61, 6.698, 1.427], [2.984, 9.306, 9.387], [4.529, 6.767, 4.081], [5.427, 3.589, 5.18], [6.228, 6.467, 0.741], [2.982, 6.34, 7.063], [2.11, 6.919, 1.724], [10.244, 2.465, 5.201], [8.594, 0.477, 10.858], [3.618, 9.617, 1.585], [3.768, 1.106, 3.25], [10.015, 10.545, 5.043], [0.11, 0.743, 8.861], [3.255, 3.685, 8.829], [0.879, 3.623, 0.171], [4.163, 3.938, 1.801], [8.086, 10.636, 7.845], [6.437, 5.687, 8.163], [7.842, 2.782, 7.39], [6.076, 9.668, 10.342]], "O": [[1.588, 4.927, 8.125], [6.607, 1.982, 3.697], [8.494, 9.527, 4.009], [7.612, 2.153, 0.744], [10.334, 7.703, 10.77], [3.932, 5.942, 2.192], [5.97, 2.004, 6.547], [9.019, 4.728, 1.259], [1.095, 6.777, 5.992], [8.645, 1.187, 6.063], [7.479, 6.351, 9.973], [3.066, 0.061, 4.859], [2.01, 7.65, 8.46], [3.702, 10.66, 7.721], [4.636, 2.293, 9.476], [9.064, 3.84, 3.962], [4.906, 8.478, 9.036], [9.796, 3.64, 6.997], [3.724, 3.114, 3.828], [2.372, 0.422, 1.821], [7.025, 4.566, 6.398], [8.231, 9.473, 9.638], [6.205, 7.889, 4.29], [0.53, 2.987, 2.03], [3.104, 2.865, 6.783], [9.122, 1.254, 8.911], [0.403, 0.988, 6.721], [1.379, 5.67, 0.323], [10.436, 4.462, 9.839], [6.693, 10.156, 6.269], [0.843, 9.853, 8.965], [0.641, 9.18, 5.158], [4.053, 10.587, 10.712], [0.217, 6.458, 2.782], [1.314, 2.331, 9.367], [4.783, 1.954, 1.509], [0.604, 4.123, 4.952], [7.244, 10.439, 1.061], [3.726, 8.018, 5.906], [6.842, 7.525, 7.232], [7.287, 3.801, 9.108], [10.651, 0.203, 0.304], [9.279, 6.641, 5.12], [6.57, 0.386, 9.138], [2.964, 3.418, 0.119], [7.759, 7.324, 1.894], [10.15, 6.898, 8.087], [5.37, 8.334, 0.958], [10.67, 0.996, 3.796], [6.31, 4.865, 3.679], [3.907, 5.265, 5.424], [9.463, 9.41, 6.789], [2.982, 8.223, 3.161], [6.025, 4.422, 0.833], [4.397, 5.412, 8.375], [5.135, 10.48, 2.846], [2.081, 8.63, 0.405]], "Zn": [[0.192, 3.511, 8.299], [6.386, 0.947, 1.995], [6.873, 0.772, 5.155], [0.523, 1.019, 2.055], [0.106, 7.457, 4.404], [7.892, 5.297, 4.752], [5.103, 1.058, 8.07], [0.298, 9.406, 10.951], [6.207, 2.845, 10.491], [2.59, 9.221, 4.784], [10.773, 4.388, 3.084], [8.571, 4.564, 10.357], [8.789, 7.684, 9.342], [2.471, 3.889, 5.181], [3.561, 1.456, 0.038]]}}, "structure_relaxed_by_dft": {"cubic_cell_side_angstrom": 10.975, "positions_angstrom": {"In": [[0.381, 8.495, 7.234], [7.552, 3.575, 2.406], [5.174, 8.93, 7.022], [2.45, 0.937, 6.578], [6.835, 9.045, 2.669], [7.882, 8.228, 5.58], [0.625, 6.331, 9.521], [10.508, 5.494, 6.386], [9.576, 6.7, 1.417], [2.977, 9.276, 9.37], [4.52, 6.751, 4.073], [5.383, 3.588, 5.205], [6.189, 6.446, 0.749], [2.968, 6.321, 7.05], [2.109, 6.9, 1.71], [10.219, 2.469, 5.193], [8.581, 0.483, 10.826], [3.61, 9.592, 1.582], [3.791, 1.107, 3.253], [9.992, 10.524, 5.026], [0.11, 0.743, 8.851], [3.237, 3.668, 8.814], [0.881, 3.615, 0.176], [4.161, 3.925, 1.803], [8.075, 10.624, 7.818], [6.423, 5.674, 8.171], [7.825, 2.778, 7.384], [6.073, 9.639, 10.321]], "O": [[1.574, 4.906, 8.096], [6.578, 1.964, 3.679], [8.495, 9.493, 3.982], [7.633, 2.16, 0.74], [10.308, 7.683, 10.734], [3.939, 5.935, 2.174], [5.964, 1.993, 6.534], [9.028, 4.713, 1.301], [1.099, 6.771, 5.968], [8.626, 1.172, 6.048], [7.464, 6.334, 9.973], [3.03, 0.088, 4.845], [2.006, 7.626, 8.445], [3.676, 10.623, 7.701], [4.618, 2.279, 9.45], [9.018, 3.826, 3.979], [4.904, 8.448, 9.022], [9.754, 3.646, 6.981], [3.706, 3.111, 3.818], [2.385, 0.426, 1.811], [6.993, 4.564, 6.399], [8.24, 9.467, 9.613], [6.211, 7.848, 4.291], [0.546, 2.989, 2.041], [3.137, 2.862, 6.755], [9.1, 1.279, 8.883], [0.388, 1.02, 6.701], [1.415, 5.652, 0.297], [10.403, 4.443, 9.83], [6.685, 10.121, 6.247], [0.846, 9.833, 8.921], [0.646, 9.179, 5.143], [4.056, 10.553, 10.686], [0.219, 6.458, 2.755], [1.322, 2.331, 9.333], [4.792, 1.941, 1.497], [0.586, 4.126, 4.933], [7.245, 10.405, 1.058], [3.727, 7.995, 5.888], [6.85, 7.507, 7.241], [7.262, 3.79, 9.098], [10.643, 0.22, 0.281], [9.258, 6.634, 5.087], [6.554, 0.381, 9.112], [2.962, 3.401, 0.128], [7.726, 7.303, 1.888], [10.122, 6.88, 8.052], [5.349, 8.316, 0.963], [10.611, 1.005, 3.767], [6.266, 4.845, 3.676], [3.883, 5.253, 5.413], [9.447, 9.39, 6.772], [2.968, 8.201, 3.153], [6.028, 4.399, 0.839], [4.382, 5.393, 8.365], [5.129, 10.434, 2.868], [2.07, 8.614, 0.395]], "Zn": [[0.167, 3.497, 8.276], [6.39, 0.931, 1.983], [6.857, 0.764, 5.138], [0.543, 1.022, 2.056], [0.128, 7.454, 4.372], [7.849, 5.3, 4.748], [5.081, 1.05, 8.043], [0.287, 9.384, 10.915], [6.18, 2.818, 10.475], [2.596, 9.212, 4.777], [10.695, 4.391, 3.048], [8.544, 4.53, 10.365], [8.753, 7.664, 9.294], [2.443, 3.879, 5.161], [3.54, 1.437, 0.047]]}}, "run_times": ["r²SCAN response to a field in our DFT code, 4 runs (98 to 100 atoms): 27 to 34 s each on one H100."]}